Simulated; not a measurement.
{"formula": "Ba2Mg2B2TeO10", "space_group": "Cmce", "property": "Bader charges", "method": {"name": "r²SCAN, with Bader's analysis of the density", "program": "our DFT code", "known_error": "In our tests on over 100 crystals, our DFT code's and VASP's mean charges of an element differed by 0.01 e in the median, and by about 0.3 e at most, in perchlorates, where our DFT code's match a calculation with all the electrons."}, "notes": ["Sites are numbered by element in the order of the structure's list, and are given only where an element's atoms differ by 0.05 e or more.", "A Bader charge is not an oxidation state: in a salt it's usually smaller, and in an alloy it also counts how the atoms share the space.", "Our own script averages the atoms' charges, and gives any maximum of the density on a bond between two like atoms of a non-metal or metalloid to those atoms.", "The values leave out spin–orbit coupling.", "The remaining notes are on the crystal's structure and ground state.", "The gap in r²SCAN is typically 20 to 30% too narrow, by our tests."], "structure": {"cell": {"a": 6.184, "b": 10.406, "c": 12.959}, "sites": [["Ba", "8f", 0, 0.1628, 0.435], ["Mg", "8e", 0.25, 0.4138, 0.25], ["B", "8f", 0, 0.1611, 0.1976], ["Te", "4a", 0, 0, 0], ["O", "8f", 0, 0.0495, 0.2525], ["O", "8f", 0, 0.1582, 0.0891], ["O", "8f", 0, 0.2209, 0.7427], ["O", "16g", 0.2203, 0.079, 0.9185]], "relaxed_in": "r²SCAN", "starting_structure": "a calculated one from the Open Quantum Materials Database"}, "values": {"mean_charges_e": {"Ba": 1.62, "Mg": 1.78, "B": 2.41, "Te": 3.37, "O": -1.5}, "charges_of_unlike_sites_e": {"O1": -1.66, "O2": -1.49, "O3": -1.65, "O4": -1.34}, "mean_basin_volumes_Å3": {"Ba": 22.3, "Mg": 4.8, "B": 1.6, "Te": 8.5, "O": 14.3}}, "ground_state": {"method": "r²SCAN", "program": "our DFT code", "energy_above_hull_meV_per_atom": 0, "magnetic_order": "none"}, "run_times": {"this_property": ["Our DFT code, r²SCAN single point with Bader charges (34 atoms, 108 k-points): 19 s on 16 vCPUs (AMD EPYC)."]}}